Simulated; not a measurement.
{"material": "amorphous Pb₃₆Zr₃₄Al₃₀ oxide", "family": "optical oxide films and glasses", "design": {"base": "Zr", "second": "Al", "second_percent": 30, "third": "Pb", "third_percent": 36, "fourth": null, "fourth_percent": 0}, "nominal_atomic_percent": {"Al": 12.05, "O": 59.84, "Pb": 14.46, "Zr": 13.65}, "method": "The learned potential PET-MAD-S 1.6 cooled 6 melts of about 100 atoms (starting temperature 4000 to 4400 K) at 89 to 98 K/ps, with its pressure corrected to DFT's, to 45% of their starting temperature, and then to 300 K in a few ps. r²SCAN+rVV10 then relaxed each glass's atoms and volume at 0 K. Springs kept the hot anions from pairing. So fast a quench leaves more disorder than a real glass has, and the composition may really crystallise or unmix. VASP then calculated the cells in r²SCAN+rVV10 at one k-point, without spin. A cell counts as relaxed if no force is over 0.15 eV/Å. A learned potential proposes how the ions follow a strain or a field, and directions in which it slides are pinned. That can leave one cell's modulus a fifth too high. The moduli are Voigt's averages, an upper bound. Neighbours are counted within 1.32 times the cation's usual distance to its three nearest anions, and their means are over the cations. The mean bond length averages each kind of bond's median. The formation energy is from the elements' crystals and molecules, whose runs had their own cutoff and k-meshes, with no correction. The electrons' responses are plain r²SCAN's. The spectrum is of independent electrons on a finer mesh, with the empty bands raised by HSE06's shift. Tauc's line is fitted where α is 30,000 to 200,000 per cm, and no gap is given where it ends well below the cells' lowest transitions. The index is at 633 nm, from ε∞ in a finite field, with that spectrum's dispersion.", "check_against_measurements": {"summary": "Against measurements on dense films and bulk glasses of oxides and oxynitrides, this method's mean error, and its root-mean-square error in a change, were: density 1% low and 5% (45 cases); Young's modulus 18% low and 21% (29 cases); index 1% high and 3% (34 cases); dielectric constant κ 3% low and 37% (76 cases); Tauc gap 13% low and 23% (31 cases, and 1 with no value). Over amorphous materials of all sorts, they were 1% high and 2% for 50 bond lengths, and 1% high and 13% for 53 coordination numbers. No formation energy or thermal conductivity was compared.", "properties": {"density": {"bar": "met", "least_change_taken_as_resolved": "12%"}, "Young's modulus": {"bar": "missed, with an error in a change of 21% (23% among films), against a bar of 11% and 64% for predicting no change", "least_change_taken_as_resolved": "26%"}, "refractive index": {"bar": "missed, with an error in a change of 4.1% among films, against a bar of 3.5% and 19% for predicting no change", "least_change_taken_as_resolved": "7%"}, "dielectric constant κ": {"bar": "missed, with an error in a change of 37% (45% among films), against a bar of 15% and 90% for predicting no change", "least_change_taken_as_resolved": "57%"}, "Tauc gap": {"bar": "missed, with an error in a change of 23%, against a bar of 9% and 39% for predicting no change", "least_change_taken_as_resolved": "26%"}, "mean bond length": {"bar": "missed, with an error in a change of 2.7% among films, against a bar of 2% and 22% for predicting no change", "least_change_taken_as_resolved": "4%"}, "mean coordination number": {"bar": "missed, with an error in a change of 13% (15% among films), against a bar of 10% and 69% for predicting no change", "least_change_taken_as_resolved": "17%"}}}, "known_limit": "In the comparison with measurements, five of nine films with much La or Zr had a calculated κ of 1.6 to 1.8 times the measured one, though two of LaLuO₃ had a third too little. So a rise in κ that comes from adding either may not be real.", "density_g_per_cm3": {"mean": 6.143, "standard_error": 0.077, "cells": 6}, "youngs_modulus_gpa": {"mean": 76.398, "standard_error": 3.367, "cells": 6}, "refractive_index": {"mean": 2.136, "standard_error": 0.02, "cells": 4}, "static_dielectric_constant": {"mean": 17.519, "standard_error": 0.493, "cells": 4}, "tauc_gap_ev": {"mean": 3.383, "standard_error": 0.115, "cells": 4}, "mean_coordination": {"mean": 5.041, "standard_error": 0.054, "cells": 6}, "mean_bond_length_angstrom": {"mean": 2.144, "standard_error": 0.004, "cells": 6}, "formation_energy_ev_per_atom": {"mean": -2.808, "standard_error": 0.006, "cells": 6}, "reuss_lower_bound_on_youngs_modulus_gpa": 69.043, "neighbours": {"Al": {"O": {"number": 4.181, "median_distance_angstrom": 1.773}}, "O": {"Al": {"number": 0.838, "median_distance_angstrom": 1.773}, "Pb": {"number": 1.162, "median_distance_angstrom": 2.447}, "Zr": {"number": 1.384, "median_distance_angstrom": 2.114}}, "Pb": {"O": {"number": 4.793, "median_distance_angstrom": 2.447}}, "Zr": {"O": {"number": 6.061, "median_distance_angstrom": 2.114}}}, "spectrum": {"note": "Near and below the gap it includes the defect states that so fast a quench leaves.", "photon_energy_ev": [2.4, 2.9, 3.4, 3.9, 4.4, 4.9, 5.4, 5.9, 6.4], "epsilon_2": [0.0, 0.0, 0.004, 0.27, 0.984, 1.834, 2.814, 3.811, 4.768]}, "notes_on_the_results": {"remarks": ["HSE06's highest filled and lowest empty levels at Γ, which may be a defect's, lie 3.64, 3.50, 3.76, 3.48 eV apart in the cells. It puts the six levels on each side of the gap 0.74 eV further apart, on average, than r²SCAN does.", "Tauc's line is fitted to the cells' mean r²SCAN spectrum of independent electrons, raised by that much, where α is 30,000 to 200,000 cm⁻¹. α first reaches 10,000 cm⁻¹ at 3.65 eV and 100,000 cm⁻¹ at 4.50 eV.", "The cells' own indices are 2.147, 2.183, 2.129, 2.085, and those cells' mean density is 6.059 g/cm³."]}, "run_times": ["melt and quench on the learned potential PET-MAD-S 1.6 (with VASP's single points, to correct its pressure), 6 runs (97 to 102 atoms): 3,457 to 6,679 s each on 4 vCPUs (AMD EPYC, Intel Xeon).", "r²SCAN+rVV10 relaxation in VASP, 6 runs (97 to 102 atoms): 372 to 1,242 s each on 16 vCPUs (AMD EPYC, Intel Xeon).", "r²SCAN response to a field in VASP, 4 runs (97 to 102 atoms): 1,659 to 2,988 s each on 16 vCPUs (AMD EPYC, Intel Xeon).", "r²SCAN response to a field in VASP (again, by damped steps, as the Born charges had missed their sum rule), 4 runs (97 to 102 atoms): 2,510 to 5,938 s each on 16 vCPUs (AMD EPYC).", "r²SCAN+rVV10 force constants in VASP, 4 runs (97 to 102 atoms): 618 to 967 s each on 16 vCPUs (AMD EPYC, Intel Xeon).", "r²SCAN+rVV10 elastic constants in VASP, 6 runs (97 to 102 atoms): 798 to 1,396 s each on 16 vCPUs (AMD EPYC, Intel Xeon).", "HSE06 levels in VASP, 4 runs (97 to 102 atoms): 264 to 365 s each on 16 vCPUs (AMD EPYC, Intel Xeon).", "r²SCAN optical spectrum in VASP, 4 runs (97 to 102 atoms): 676 to 948 s each on 16 vCPUs (AMD EPYC, Intel Xeon)."]}